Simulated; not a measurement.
{"formula": "Na3BiPu2S6", "space_group": "C2/m", "property": "altermagnetism and spin splitting", "method": {"name": "r²SCAN", "program": "dft", "known_error": "Its classing of a given order agreed with a second analysis for all 137 antiferromagnets in our tests, so it is as sure as the calculated order and structure."}, "notes": ["The values leave out spin–orbit coupling.", "The remaining notes are on the crystal's structure and ground state.", "A partly filled 5f shell has several states in r²SCAN, and a calculation can end in one that is up to 0.1 eV per atom above the lowest, with another gap and another ranking of the magnetic orders.", "The moments on plutonium are the spins alone, without the orbital moment, which opposes the spin and is usually as large or larger. The real moments on plutonium, and their order, may be quite different, or they may vanish. With five 5f electrons plutonium's real moment is about 1 μB at most, and with six it is zero, so a larger spin here doesn't mean a larger real moment.", "r²SCAN puts the filled 5f levels of plutonium too high and the empty ones too low, so the real gap may be much wider than r²SCAN's.", "With spin–orbit coupling a gap in r²SCAN is usually too narrow, so it needn't be nearer the real one than the gap without.", "r²SCAN can choose the wrong magnetic order, or give one to a crystal that really has none."], "caution": "The crystal's structure or ground state is in some doubt; see the notes after the results.", "structure": {"cell": {"a": 7.075, "b": 12.252, "c": 7.029, "beta": 109.6}, "sites": [["Na", "2a", 0, 0, 0], ["Na", "4g", 0, 0.3364, 0], ["Bi", "2d", 0, 0.5, 0.5], ["Pu", "4h", 0, 0.167, 0.5], ["S", "4i", 0.2421, 0, 0.7332], ["S", "8j", 0.2455, 0.3322, 0.7337]], "relaxed_in": "r²SCAN", "starting_structure": "a calculated one from the Alexandria database"}, "values": {"is_altermagnet": false, "largest_spin_moment_within_a_sphere_μB": 4.74}, "ground_state": {"method": "r²SCAN", "program": "dft", "energy_above_hull_meV_per_atom": 0, "magnetic_order": "antiferromagnetic"}, "notes_on_the_results": {"notes": ["In the calculated order, spins are opposed in 1/3 of the Pu–Pu pairs at 4.08 Å. The real crystal's pattern can be another.", "It isn't an altermagnet, since a translation takes one spin's atoms to the other's, which makes the two spins' bands the same at every k-point. None of the orders that were searched is one.", "The remaining notes are on the crystal's structure and ground state.", "In its magnetic order, a distortion shifts atoms by up to 0.02 Å, which is averaged out in the structure that is given.", "The ground state's band edges weren't searched for again with spin–orbit coupling, so its gap with that may be too wide."]}}